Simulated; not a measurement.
{"formula": "AgCuAl2Se4", "space_group": "I-42m", "property": "point defect", "of": {"defect": "N on Se's site"}, "method": {"name": "r²SCAN supercell at one k-point, searched from several starting structures in PBEsol, corrected for its size, and set against HSE06's band edges", "program": "VASP 6.6.1, with our DFT code for the band edges and the permittivity, and pydefect 0.10.1 for the correction", "known_error": "Twenty-four acceptors' levels were 0.26 eV from measured ones on average, and mostly too deep, and localised holes were up to 0.8 eV too deep; formation energies were 0.5 eV off for Schottky and Frenkel pairs, nearly all in halides, and a like calculation of neutral oxygen vacancies was 0.8 eV off."}, "notes": ["Charges from +1 to −1 were calculated, in a supercell of 48 atoms whose images lie 10.6 Å apart. There, at one mean-value k-point, away from Γ, VASP relaxed eight defect structures with PBEsol, and then, with r²SCAN, the best at each charge that the defect held. A relaxation stops, often at its first step in the second functional, once it is predicted to gain under 4 meV more in the first or 8 meV in the second, and that gain is counted. One that runs out of steps may have up to 50 meV left. The size correction (after Kumagai and Oba) uses a static permittivity of 8.3 to 8.9 by axis.", "N₂ is taken as no richer than at 1000 K and 1 bar, and all else is at 0 K.", "Only the nearest neighbours are listed, so longer bonds may be left out.", "The remaining notes are on the crystal's structure and ground state.", "r²SCAN puts Cu's and Ag's filled d levels too high, so such a compound's gap is typically 0.6 to 1.1 eV too narrow, and can close."], "caution": "Some of these results are doubtful; see the notes after them.", "structure": {"cell": {"a": 5.595, "c": 11.775}, "sites": [["Ag", "2a", 0, 0, 0], ["Cu", "2b", 0, 0, 0.5], ["Al", "4d", 0, 0.5, 0.25], ["Se", "8i", 0.2346, 0.2346, 0.368]], "relaxed_in": "r²SCAN", "starting_structure": "a calculated one from the Alexandria database"}, "values": {"host_band_gap_eV": 1.75, "stable_charges": [0, -1], "further_charges_may_be_stable": true, "transition_levels": [{"charges": "0/-1", "above_valence_band_eV": 0.49, "below_conduction_band_eV": 1.25, "kind": "hole localised at the defect"}], "formation_energy_with_fermi_level_at_valence_band_top_eV": {"0": 2.27, "-1": 2.76}, "formation_energy_with_fermi_level_in_mid_gap_eV": 1.89, "growth_for_these_energies": {"favours_the_defect": "most", "chemical_potentials_from_elements_at_0_K_eV": {"N": -1.03, "Se": -0.34}, "in_equilibrium_with": ["the phases into which the crystal would decompose, in its place", "N₂ gas at 1000 K and 1 bar", "solid AgAlSe₂ from the Materials Project", "solid AlN from the Materials Project", "solid Ag₉AlSe₆ from the Materials Project"]}, "unpaired_electrons": {"0": 1, "-1": 0}, "capture_of_a_carrier": {"charge_before": 0, "captures": "electron", "zero_phonon_line_eV": 1.25, "relaxation_energy_eV": 0.15, "mean_phonon_energy_meV": 53, "huang_rhys_factor": 2.8, "classical_barrier_to_nonradiative_capture_eV": 2.0, "emission_peak_if_radiative_eV": 1.1, "emission_width_at_300_K_eV": 0.24}}, "ground_state": {"method": "r²SCAN", "program": "our DFT code", "energy_above_hull_meV_per_atom": 34, "magnetic_order": "none"}, "notes_on_the_results": {"notes": ["Aligned by the mean electrostatic potential, HSE06's valence-band top lies 0.59 eV below r²SCAN's, and its conduction-band bottom 0.07 eV above r²SCAN's, whose gap is 1.09 eV with the supercell's settings. Unless it is said below, a deep level stays put while those edges move, so its depth changes by that edge's shift.", "At the level (0/−1) the hole is localised on a single Cu (one with 1 N and 3 Se neighbours). Its energy is taken from the orbital that it empties, in the distorted cell with that orbital filled, since r²SCAN would spread it out, and moves with the valence-band top from r²SCAN to HSE06. It isn't known whether the defect can turn positive, since no starting structure put a second hole into the first one's distortion.", "At a charge of −1, it has 2 Al at 1.82 Å, 1 Cu at 1.98 Å and 1 Ag at 2.27 Å, where Se had 1 Cu at 2.42 Å, 2 Al at 2.42 Å and 1 Ag at 2.61 Å, and lies 0.4 Å off the site. At a charge of 0 the defect has the localised hole. 55% of its orbital is on one Cu, with 12% on one N, 9% on one Ag and 7% on one Se nearby. The Cu's bond to N, of 1.98 Å, shortens by 0.04 Å, and its 3 bonds to Se, of 2.56 to 2.68 Å, change by between −0.09 and +0.08 Å.", "These energies put the crystal 34 meV per atom above its competing phases of other formulas, so it is taken as level with them, which narrows the chemical potentials' range or fixes them.", "At a charge of 0 the defect can capture an electron from the conduction-band bottom, which frees 1.25 eV. The atoms then move, by 1.8 amu^½ Å in mass-weighted distance, and give 0.15 eV to phonons, so the emission peaks at 1.10 eV. Of that relaxation, 0.06 eV is the correction for the cell's size, mostly for the ions' polarisation beyond it. The motion and its forces are only those within the cell. By the forces that set off that motion, the phonons' mean energy is 53 meV, and so the Huang–Rhys factor is 2.8. That makes the band 0.21 eV wide at half its height in the cold, and 0.24 eV at 300 K. The two states' parabolas cross 2.0 eV up, which is the classical barrier to capture without light. Any error in HSE06's gap passes into these energies. Stiff modes rule the phonons' mean energy, so the Huang–Rhys factor is a lower bound. In our tests in GaN, this method's emission peaks were 0.15 to 0.9 eV too low."]}, "run_times": {"this_property": ["Our DFT code, r²SCAN single point (8 atoms, 75 k-points): 11 s on 4 vCPUs (Intel Xeon Platinum 8488C).", "Our DFT code, HSE06 single point (8 atoms, 75 k-points): 35 s on 16 vCPUs (Intel Xeon).", "Our DFT code, r²SCAN single point with band energies (8 atoms, 147 k-points, bands at 4 k-points): 12 s on 4 vCPUs (Intel Xeon).", "Our DFT code, r²SCAN DFPT Γ-point phonons, permittivity and Born charges with their ground state (8 atoms, 147 k-points, 8×8×8 k-mesh for the density and further k-points of its own for the field's response): 3.2 min on 4 vCPUs (Intel Xeon 6975P-C).", "pydefect, finite-size charge corrections, 10 runs: 2 to 3 s each on 4 vCPUs, summing to 25 s.", "Its runs, timed or not, include those on the perfect crystal, and any on an element, but not those behind its hull of competing phases."]}}